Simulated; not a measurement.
{"formula": "Ag3AsS3", "space_group": "R3c", "property": "surface energy and band edges", "of": {"face": "(2 1 -3 1)", "terminations": ["Ag, with Ag at 0.95 Å beneath it as cut", "S, with 2 S at 0.57 Å beneath it as cut"]}, "method": {"name": "r²SCAN on a slab", "program": "dft"}, "notes": ["The cut isn't flat, but goes round some atoms.", "The cut breaks 5.4 Ag–S (2.45 to 2.77 Å) and 2.2 As–S (2.28 Å) bonds per nm², for the two new faces together.", "The slab's two sides differ, so its energy and stress are their means, and any pair of numbers is in the order of the terminations.", "The slab is bare and stoichiometric. A learned potential (PET-OMat) chose its cut.", "The remaining notes are on the crystal's structure and ground state.", "r²SCAN puts Cu's and Ag's filled d levels too high, so such a compound's gap is typically 0.6 to 1.1 eV too narrow, and can close."], "caution": "Some of these results are doubtful; see the notes after them.", "values": {"mean_surface_energy_J_per_m2": null, "ionisation_energy_eV": null, "electron_affinity_eV": null}, "structure": {"cell": {"a": 10.733, "c": 9.138}, "sites": [["Ag", "18b", 0.0374, 0.4135, 0], ["As", "6a", 0, 0, 0.1167], ["S", "18b", 0.2155, 0.0996, 0.9971]], "relaxed_in": "r²SCAN", "starting_structure": "a measured one from the Crystallography Open Database", "slab": {"atoms": 84, "thickness_A": 19.7, "surface_cell": {"a": 6.9, "b": 13.67, "gamma": 79.1}}}, "ground_state": {"method": "r²SCAN", "program": "dft", "energy_above_hull_meV_per_atom": 0, "magnetic_order": "none"}, "notes_on_the_results": {"notes": ["As cut, the slab has an electric field inside, from a polar cut or from charge that passes between its sides, and it wasn't relaxed. Another termination of this face needn't have one. Such a field tilts a slab's levels, and makes its energy depend on its thickness. So its figures are unreliable, and none is given as a value."], "on_the_method": {"known_error": "None applies, since it gives no value."}}, "run_times": {"this_property": ["The learned potential PET-OMat, first guess at the structure, which DFT may not use (14 atoms): 12 s on 4 vCPUs (AMD EPYC).", "The learned potential PET-OMat, screening and relaxations of candidate slabs, 5 runs (at most 128 atoms): from 62 s (1 face) to 5.9 min (12 faces) on 16 vCPUs, summing to 13 min.", "r²SCAN single point, 9 runs: from 23 s (84 atoms, 4 k-points, cell with vacuum) to 6.0 min (84 atoms, 32 k-points, cell with vacuum) on 16 vCPUs (AMD EPYC), summing to 17 min.", "r²SCAN single point, 7 runs: from 13 s (14 atoms, 32 k-points) to 1.8 min (28 atoms, 9 k-points, cell with vacuum) on 4 vCPUs (AMD EPYC), summing to 5.0 min.", "r²SCAN relaxation in a fixed cell, 2 runs (6 k-points, cell with vacuum): 33 s (28 atoms, 8 steps) and 96 s (56 atoms, 7 steps) on 16 vCPUs (AMD EPYC).", "r²SCAN single point with band energies, 2 runs (14 atoms, bands at 1 k-point): 9 s (3×3×3 k-mesh) and 13 s (54 k-points) on 4 vCPUs (AMD EPYC).", "HSE06 single point with band energies (14 atoms, 54 k-points, bands at 4 k-points): 67 s on 16 vCPUs (AMD EPYC).", "Together these used 9.4 vCPU-hours.", "These runs were for 6 cuts of its faces together."]}}